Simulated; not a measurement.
{"formula": "MgZrIrPt", "space_group": "F-43m", "property": "relaxed structure and formation energy", "method": {"name": "r²SCAN", "program": "our DFT code", "known_error": "On alloys and other crystals with few anions or none in our tests, it missed measured formation enthalpies by 0.05 eV per atom and volumes by 1.5% on average. Its competing phases and elements may have used any of our builds. Put on one zero, their energies agreed within 0.13 meV per atom in nine of ten, but about one magnetic run in fifty ended in another state."}, "notes": ["A learned potential took the relaxation's first steps, and DFT finished it. No distortion of lower symmetry was looked for, except any that an order of spins or orbitals brings, so the crystal may be unstable against one.", "The values with spin–orbit coupling rest on a further run, with no atom moved. All the others leave it out. In our tests on six compounds, our DFT code and VASP differed by 0.01 eV per atom on average in the coupling's effect on the formation energy.", "The hull is built from a list of measured and predicted phases of these elements, in the same method. Most of those were relaxed by a learned potential and then loosely by DFT, which in a few left the potential's cell as it was.", "In our tests the cohesive energies of 22 transition metals missed by 0.4 eV per atom on average, and a compound carries its elements' errors in proportion.", "The states at the Fermi level are averaged over about 0.1 eV.", "The formation energy is relative to hcp Mg, ω-Zr (lower in r²SCAN than its usual form), fcc Ir and fcc Pt.", "Our list of phases has no other structure of this formula, so none was compared."], "values": {"formation_energy_eV_per_atom": -0.894, "energy_above_hull_meV_per_atom": 55, "cohesive_energy_eV_per_atom": 5.95, "band_gap_eV": 0.0, "states_at_fermi_level_per_eV_per_atom": 0.47, "unenhanced_sommerfeld_coefficient_mJ_per_K2_per_mol_of_atoms": 1.1, "density_g_per_cm3": 12.42, "volume_Å3_per_atom": 16.81, "magnetic_order": "none", "formation_energy_with_spin_orbit_eV_per_atom": -0.871, "band_gap_with_spin_orbit_eV": 0.0, "states_at_fermi_level_with_spin_orbit_per_eV_per_atom": 0.49, "dimensions_of_bonding": 3, "is_polar": false, "nearest_neighbours_Å": {"Mg–Ir": 2.8, "Mg–Pt": 2.8, "Zr–Ir": 2.8}, "neighbours": {"Mg": "4 Ir at 2.80 Å, 4 Pt at 2.80 Å and 6 Zr at 3.23 Å", "Zr": "4 Ir at 2.80 Å, 4 Pt at 2.80 Å and 6 Mg at 3.23 Å", "Ir": "4 Mg at 2.80 Å, 4 Zr at 2.80 Å and 6 Pt at 3.23 Å", "Pt": "4 Mg at 2.80 Å, 4 Zr at 2.80 Å and 6 Ir at 3.23 Å"}, "lowest_mixture_of_other_formulas": [{"formula": "MgZrIr2", "space_group": "Fm-3m", "share_of_atoms": 0.5, "formation_energy_eV_per_atom": -0.839, "structure_is_from": "the Materials Project"}, {"formula": "MgPt", "space_group": "P4/mmm", "share_of_atoms": 0.25, "formation_energy_eV_per_atom": -0.912, "structure_is_by_analogy": true}, {"formula": "ZrPt", "space_group": "Cmcm", "share_of_atoms": 0.25, "formation_energy_eV_per_atom": -1.207, "structure_is_from": "the Materials Project"}], "energy_above_that_mixture_meV_per_atom": 55}, "structure": {"cell": {"a": 6.455}, "sites": [["Mg", "4a", 0, 0, 0], ["Zr", "4b", 0.5, 0.5, 0.5], ["Ir", "4c", 0.25, 0.25, 0.25], ["Pt", "4d", 0.75, 0.75, 0.75]], "relaxed_in": "r²SCAN", "before_relaxation": {"source": "a calculated one from the Alexandria database", "space_group": "F-43m", "cell": {"a": 6.504}, "sites": [["Mg", "4a", 0, 0, 0], ["Zr", "4b", 0.5, 0.5, 0.5], ["Ir", "4c", 0.25, 0.25, 0.25], ["Pt", "4d", 0.75, 0.75, 0.75]]}}, "notes_on_the_results": {"notes": ["No lower state came from starting with parallel or opposed spins."]}, "run_times": {"relaxation_and_ground_state": ["The learned potential PET-MAD, first guess at the structure, which DFT may not use (4 atoms): 11 s on 4 vCPUs (Intel Xeon).", "Our DFT code, r²SCAN single point, 12 runs: from 7 s (4 atoms, 8×8×8 k-mesh, spin-polarised, light settings) to 41 s (8 atoms, 256 k-points, spin-polarised, light settings) on 4 vCPUs (Intel Xeon), summing to 3.6 min.", "Our DFT code, r²SCAN relaxation, 2 runs (4 atoms, 4 steps): 18 s (8×8×8 k-mesh) and 24 s (15×15×15 k-mesh) on 4 vCPUs (Intel Xeon).", "Our DFT code, r²SCAN single point with band energies (4 atoms, 9×9×9 k-mesh, bands at 132 k-points): 15 s on 4 vCPUs (Intel Xeon).", "Our DFT code, r²SCAN single point with density of states (4 atoms, 13×13×13 k-mesh): 20 s on 4 vCPUs (Intel Xeon).", "Our DFT code, r²SCAN+SOC single point with density of states (4 atoms, 13×13×13 k-mesh): 6 s on 16 vCPUs (AMD EPYC).", "Together these used 22 vCPU-minutes."]}}